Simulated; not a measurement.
{"formula": "CaCuAl", "space_group": "Pbcm", "property": "Bader charges", "method": {"name": "r²SCAN, with Bader's analysis of the density", "program": "our DFT code", "known_error": "In our tests on over 100 crystals, our DFT code's and VASP's mean charges of an element differed by 0.01 e in the median, and by about 0.3 e at most, in perchlorates, where our DFT code's match a calculation with all the electrons."}, "notes": ["A Bader charge is not an oxidation state: in a salt it's usually smaller, and in an alloy it also counts how the atoms share the space.", "Our own script averages the atoms' charges, and gives any maximum of the density on a bond between two like atoms of a non-metal or metalloid to those atoms.", "Electrons between the atoms, as in an electride, count as an atom's unless the density has a maximum there."], "caution": "The crystal's structure or ground state is in some doubt; see the notes after the results.", "values": {"mean_charges_e": {"Ca": 1.29, "Cu": -1.61, "Al": 0.32}, "mean_basin_volumes_Å3": {"Ca": 15.1, "Cu": 25.8, "Al": 19.0}}, "structure": {"cell": {"a": 5.675, "b": 7.847, "c": 5.375}, "sites": [["Ca", "4d", 0.1349, 0.1031, 0.25], ["Cu", "4d", 0.3867, 0.4695, 0.25], ["Al", "4c", 0.6238, 0.25, 0]], "relaxed_in": "r²SCAN", "starting_structure": "a calculated one, made by putting other elements into a structure from the Materials Project or the Crystallography Open Database and relaxing it with the learned potential PET-OMat"}, "ground_state": {"method": "r²SCAN", "program": "our DFT code", "energy_above_hull_meV_per_atom": 25, "magnetic_order": "none"}, "notes_on_the_results": {"notes": ["The remaining notes are on the crystal's structure and ground state.", "Another structure of this formula, one built by analogy with a form of CaAuAl, in space group Pnma, lies 20 meV per atom below the crystal."]}, "run_times": {"this_property": ["Our DFT code, r²SCAN single point with Bader charges (12 atoms, 392 k-points): 13 s on 16 vCPUs (AMD EPYC)."]}}